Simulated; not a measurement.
{"formula": "Hf2N2S", "space_group": "Immm", "property": "point defect", "of": {"defect": "O on N's site"}, "method": {"name": "HSE06 supercell at one k-point, with the atoms held where r²SCAN left them after a search in PBEsol, and corrected for its size", "program": "VASP 6.6.1, with our DFT code for the band gap and the permittivities, and pydefect 0.10.1 for the correction"}, "notes": ["Charges from +1 to −1 were calculated, in a supercell of 60 atoms whose images lie 10.7 Å apart. There, at one mean-value k-point, away from Γ, VASP relaxed ten defect structures with PBEsol, and then, with r²SCAN, the best at each charge that the defect held. A relaxation stops, often at its first step in the second functional, once it is predicted to gain under 4 meV more in the first or 8 meV in the second, and that gain is counted. One that runs out of steps may have up to 50 meV left. The size correction (after Kumagai and Oba) uses a static permittivity of 11 to 45 by axis.", "VASP then ran HSE06 on three of the defect's structures and on the perfect cell, with the atoms held. Those are the states that were stable in r²SCAN or might become so, and the hybrid hasn't tested any other charge. The valence-band top is the perfect cell's highest level, moved by r²SCAN's step from its k-point to the true top, and the gap of 3.2 eV is HSE06's by our DFT code. These values leave out spin–orbit coupling, which hardly changes the ground state's gap.", "Only the nearest neighbours are listed, so longer bonds may be left out.", "The remaining notes are on the crystal's structure and ground state.", "A real form can lie above another if it is made at high pressure or temperature. DFT can also misrank two forms, as r²SCAN puts rutile above anatase, and hcp Co above bcc.", "The gap in r²SCAN is typically 20 to 30% too narrow, by our tests."], "caution": "Some of these results are doubtful; see the notes after them.", "values": {"host_band_gap_eV": 3.2, "stable_charges": null, "transition_levels": null}, "structure": {"cell": {"a": 3.504, "b": 4.13, "c": 11.454}, "sites": [["Hf", "4i", 0, 0, 0.174], ["N", "4j", 0.5, 0, 0.2786], ["S", "2b", 0, 0.5, 0.5]], "relaxed_in": "r²SCAN", "starting_structure": "a calculated one from the Materials Project"}, "ground_state": {"method": "r²SCAN", "program": "our DFT code", "energy_above_hull_meV_per_atom": 44, "magnetic_order": "none"}, "notes_on_the_results": {"notes": ["A carrier is widely spread in the hybrid. In so small a cell its exchange with itself and the size correction then make its level too deep, so that isn't settled.", "A charge of −1 isn't counted, since its last carriers are probably the band's own, which only so small a cell holds near the defect.", "As the Fermi level rises through the gap, the defect's charge seems to go from +1 to −1. (+1/−1) isn't settled, and came out 3.17 eV above the valence-band top and 0.03 eV below the conduction-band bottom. It takes more than one electron at once, but there the charge 0 lies 0.02 eV higher by a hydrogen-like estimate, so near that a negative U isn't shown.", "Counting from the valence-band top, the study from r²SCAN's energies, in the same gap, has (+1/0) shallow, about 0.014 eV from the conduction-band bottom by a hydrogen-like model.", "At a charge of +1, it has 4 Hf at 2.17 to 2.21 Å, where N had 4 Hf at 2.13 Å. At a charge of −1, it has 4 Hf at 2.13 to 2.31 Å, where N had 4 Hf at 2.13 Å.", "At a charge of −1 a carrier has a wide orbital, which in so small a cell gains up to 0.13 eV too much by exchange with itself, so it may be bound that much less.", "At a charge of −1 the extra electrons spread widely from each of the search's usual starting structures that settled in PBEsol, whose conduction band lies too low. So four distorted starting structures were relaxed again at a k-point where that band lies 0.29 eV higher. None gave a settled structure with those electrons localised in the gap. A DX centre isn't ruled out.", "HSE06 often makes so wide a gap too narrow, by a few tenths of an eV or, in the widest, by over 2 eV, so levels may lie further from one edge or both than is given, and one just inside the true gap may be missed.", "The remaining notes are on the crystal's structure and ground state.", "The crystal lies 44 meV per atom above another structure of this formula, one built by analogy with a form of Zr₂N₂S, in space group P6_3/mmc."], "on_the_method": {"known_error": "Twenty donors' levels were 0.13 eV from measured ones on average, but the eight deeper than 0.1 eV were 0.3 off and the worst 1.2."}}, "run_times": {"this_property": ["Our DFT code, r²SCAN single point (5 atoms, 144 k-points): 6 s on 4 vCPUs (AMD EPYC).", "Our DFT code, HSE06 single point with band energies (5 atoms, 144 k-points, bands at 3 k-points): 44 s on 16 vCPUs (AMD EPYC).", "Our DFT code, r²SCAN single point with band energies (5 atoms, 243 k-points, bands at 4 k-points): 6 s on 4 vCPUs (AMD EPYC).", "Our DFT code, r²SCAN DFPT Γ-point phonons, permittivity and Born charges with their ground state (5 atoms, 200 k-points, further k-points of its own for the field's response): 25 s on 16 vCPUs (AMD EPYC).", "pydefect, finite-size charge corrections, 13 runs: 2 to 6 s each on 4 vCPUs (AMD EPYC), summing to 37 s.", "Its runs, timed or not, include those on the perfect crystal, and the semilocal search for the defect's structures."]}}